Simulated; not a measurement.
{"formula": "KTlCl4", "space_group": "I4_1/a", "property": "electronic permittivity and Born charges", "method": {"name": "HSE06 perturbation theory, with the ions held, on the structure from r²SCAN+rVV10", "program": "dft", "known_error": "In our tests of HSE06 on 19 crystals without moments, the electronic permittivity was typically 2% from the measured one, and at worst 35% too low."}, "notes": ["The indices and the reflectance, at normal incidence, hold well below the gap and above the vibrations, and the polarisability is by Clausius and Mossotti's relation. A single permittivity is a mean over directions, and the single index and the reflectance follow from the mean electronic permittivity. The principal indices are listed lowest first, and the birefringence is their spread.", "Tensors have x along a and y in the plane of a and b, and a Born tensor is that of the atom at its site's listed position, with a row for each direction of the field.", "The structure's stability wasn't tested in HSE06.", "The values leave out spin–orbit coupling.", "The remaining notes are on the crystal's structure and ground state.", "The gap of a halide in r²SCAN+rVV10 is typically 25 to 35% too narrow, by our tests."], "caution": "The crystal's structure or ground state is in some doubt; see the notes after the results.", "structure": {"origin_choice": 2, "cell": {"a": 6.888, "c": 14.901}, "sites": [["K", "4a", 0, 0.25, 0.125], ["Tl", "4b", 0, 0.25, 0.625], ["Cl", "16f", 0.1733, 0.0037, 0.7138]], "relaxed_in": "r²SCAN+rVV10", "starting_structure": "a measured one from the Crystallography Open Database"}, "values": {"electronic_permittivity": 2.91, "refractive_index": 1.71, "principal_refractive_indices": [1.696, 1.709, 1.709], "birefringence": 0.013, "reflectance_below_the_gap": 0.068, "electronic_polarisability_Å3_per_formula_unit": 16.4, "electronic_permittivity_tensor": [[2.92, 0, 0], [0, 2.92, 0], [0, 0, 2.88]], "born_charges_e": [{"site": "K", "mean": 1.31, "tensor": [[1.34, -0.08, 0], [0.08, 1.34, 0], [0, 0, 1.24]]}, {"site": "Tl", "mean": 2.94, "tensor": [[2.88, 0.1, 0], [-0.1, 2.88, 0], [0, 0, 3.07]]}, {"site": "Cl", "mean": -1.06, "tensor": [[-0.95, 0.34, -0.26], [0.36, -1.15, 0.33], [-0.25, 0.43, -1.08]]}]}, "ground_state": {"method": "r²SCAN+rVV10", "program": "dft", "energy_above_hull_meV_per_atom": 0, "magnetic_order": "none"}, "notes_on_the_results": {"notes": ["The remaining notes are on the crystal's structure and ground state.", "Only estimates put some other structures of this formula higher, so one may still be lower. They rest on stored DFT results in the DFT code's r²SCAN, shifted by a fit to the scale of the DFT code's r²SCAN+rVV10. Only the shift depends on structures that a learned potential relaxed."]}, "run_times": {"this_property": ["HSE06 single point (12 atoms, 16 k-points): 11 s on 16 vCPUs (AMD EPYC).", "HSE06 DFPT permittivity and Born charges with their ground state (12 atoms, 16 k-points, further k-points of its own for the field's response): 48 s on 16 vCPUs (AMD EPYC).", "Together these used 16 vCPU-minutes."]}}